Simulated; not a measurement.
{"material": "Mo2As3", "space_group": "C2/m (12)", "method": "Plane-wave PAW DFT in our DFT code, on a perfect, fully ordered crystal, which may really be disordered, or stable only at another pressure or temperature. The main method, r²SCAN, relaxed it at 0 K within its space group, and searched its primitive cell for a lower electronic or magnetic state. Its Fermi surface is in r²SCAN, PBEsol, LAK (the meta-GGA of Lebeda, Aschebrock and Kümmel), HSE06 and r²SCAN with spin–orbit coupling, all from that structure and any moments, with no further search. Spin–orbit coupling is left out unless it's named. The interpolated bands were cut into sheets at a row of energies, for a thermal mean at 295 K, and Chambers's formula was summed over the electrons' semiclassical orbits on them, without magnetic breakdown. Except in any section on phonons, the scattering isn't calculated. Every state is assumed to have either the same mean free path λ or the same relaxation time, whose size then cancels from the weak-field Hall coefficient.", "definitions": "The Hall tensor R is that of E = (R B) × J, and is negative for electrons. Its mean is a third of its trace. The Hall density is 1/|eR|, from that mean, and counts the carriers only for a single round pocket. ρλ is the resistivity times an equal path, and its mean is that of the mean conductivity. The Hall mobility is the size of the mean R over the mean resistivity, so in an anisotropic metal it mixes directions. It's left out where the anisotropy is extreme, or puts it above the mobility for every choice of axes. The ballistic conductance is per area of the named plane. x lies along a, y in the plane of a and b, and z at right angles to both.", "tests": "Our tests, as shares of a Hall tensor's largest component (or of 0.5e-10 m³/C, if that is more), for assumed scattering: in the main method, finer meshes and sheets moved about 4,000 metals' tensors at 0 K by a median 0.3%, about one in 100 by over 10%, and the worst by 56%. Our own sum over the triangles stands in for the orbits where the usual sheets failed, where ρλ differs over tenfold between directions, or where the tensors at 0 and 295 K lie very far apart. In PBEsol, VASP with BoltzTraP2 repeated 131 cells of up to 8 atoms within a median 2.5% for equal paths and 5% for equal times, though a tenth were over about 20% off, and the worst 73%. The finer settings moved the mean transverse magnetoresistance at 100 T nm by a median 0.3% of itself and up to 20%, where it's over 0.001%. HSE06's k-mesh is twice as coarse as the others', and neither it nor the phonons' meshes were tested.", "lab_check": "Our Hall coefficients missed their lab check, which was fixed beforehand for equal paths. In 15 nonmagnetic compounds at room temperature, two of them silicides and none an aluminide, the main method's differed from the measured ones by a median 59%, with one sign wrong, and 5 of 14 elements' signs were wrong too. For equal times the compounds' differed by 57%, with no sign wrong. With the phonons' own scattering they differed by 39%, with no sign wrong, in the 14 that gave a value. Most of the measurements are of films or were read off figures, and three doubtful ones were left out. Other studies of three of our worst misses, which we looked for only afterwards, differ from those used by up to tenfold and lie nearer to ours, so these figures may overstate our errors up to twofold.", "series": ["The As–Mo system: Hall coefficients"], "doubts": ["Some of these results are doubtful; see the notes after them."], "with_the_phonons'_scattering": "Its phonons weren't calculated, so its stability is unchecked too.", "Hall_coefficient_at_295_K_for_assumed_scattering_1e-10_m3_C": {"r²SCAN": {"equal_mean_free_paths": {"xx": -0.466, "xz": -9.22, "yy": 7.14, "zx": -8.04, "zz": 5.54, "mean": 4.07}, "equal_relaxation_times": {"xx": 1.35, "xz": -11.0, "yy": 6.6, "zx": -10.1, "zz": 10.3, "mean": 6.07}}, "PBEsol": {"equal_mean_free_paths": {"xx": -2.31, "xz": -9.86, "yy": 6.02, "zx": -9.01, "zz": 5.8, "mean": 3.17}, "equal_relaxation_times": {"xx": -1.08, "xz": -10.3, "yy": 5.54, "zx": -9.78, "zz": 6.29, "mean": 3.58}}, "LAK": {"equal_mean_free_paths": {"xx": 2.04, "xz": -8.07, "yy": 9.58, "zx": -6.46, "zz": 7.35, "mean": 6.32}, "equal_relaxation_times": {"xx": 4.66, "xz": -10.2, "yy": 8.41, "zx": -8.65, "zz": 11.6, "mean": 8.21}}, "HSE06": {"equal_mean_free_paths": {"xx": 2.9, "xz": -10.2, "yy": 11.6, "zx": -7.62, "zz": 12.1, "mean": 8.85}, "equal_relaxation_times": {"xx": 7.81, "xz": -11.8, "yy": 12.9, "zx": -8.97, "zz": 14.5, "mean": 11.7}}, "r²SCAN with spin–orbit coupling": {"equal_mean_free_paths": {"xx": -0.678, "xz": -9.29, "yy": 8.15, "zx": -7.92, "zz": 5.76, "mean": 4.41}, "equal_relaxation_times": {"xx": 2.38, "xz": -11.2, "yy": 8.43, "zx": -10.2, "zz": 11.0, "mean": 7.27}}}, "its_mean_for_equal_paths": {"sign": "All 5 methods with a value have it positive, though they share that assumption.", "range_across_methods_1e-10_m3_C": 5.68, "as_percent_of_their_mean_size": 110.0}, "from_that_mean": {"r²SCAN": {"sign": "as of holes", "Hall_density_1e22_per_cm3": 1.53, "Hall_density_per_atom": 0.267, "Hall_mobility_for_each_nm_of_path_cm2_V_s": 1.2}, "PBEsol": {"sign": "as of holes", "Hall_density_1e22_per_cm3": 1.97, "Hall_density_per_atom": 0.343, "Hall_mobility_for_each_nm_of_path_cm2_V_s": 1.01}, "LAK": {"sign": "as of holes", "Hall_density_1e22_per_cm3": 0.987, "Hall_density_per_atom": 0.172, "Hall_mobility_for_each_nm_of_path_cm2_V_s": 1.74}, "HSE06": {"sign": "as of holes", "Hall_density_1e22_per_cm3": 0.706, "Hall_density_per_atom": 0.123, "Hall_mobility_for_each_nm_of_path_cm2_V_s": 2.01}, "r²SCAN with spin–orbit coupling": {"sign": "as of holes", "Hall_density_1e22_per_cm3": 1.42, "Hall_density_per_atom": 0.247, "Hall_mobility_for_each_nm_of_path_cm2_V_s": 1.26}}, "by_band_in_r²SCAN_for_equal_paths": {"about": "The bands near the Fermi level, upwards in energy, but for those with next to no part. Two that a screw axis sticks together on a face of the zone count as one.", "bands": [{"percent_of_the_conductivity": 0.0, "part_of_the_mean_Hall_coefficient_1e-10_m3_C": 0.009}, {"percent_of_the_conductivity": 52.8, "part_of_the_mean_Hall_coefficient_1e-10_m3_C": 15.4}, {"percent_of_the_conductivity": 46.5, "part_of_the_mean_Hall_coefficient_1e-10_m3_C": -10.6}, {"percent_of_the_conductivity": 0.7, "part_of_the_mean_Hall_coefficient_1e-10_m3_C": -0.737}]}, "magnetoresistance": {"about": "The rise of the resistivity in a field, in % and to no finer than 0.001, for equal paths. It depends only on the field times the path. A mean is over fields and currents along x, y and z. These values have no lab check.", "transverse_mean": {"r²SCAN": {"100 T nm": 2.5, "1000 T nm": 75.0}, "PBEsol": {"100 T nm": 2.4, "1000 T nm": 73.0}, "LAK": {"100 T nm": 2.6, "1000 T nm": 75.0}, "HSE06": {"100 T nm": 2.4, "1000 T nm": 76.0}, "r²SCAN with spin–orbit coupling": {"100 T nm": 2.2, "1000 T nm": 73.0}}, "longitudinal_mean": {"r²SCAN": {"100 T nm": 1.3, "1000 T nm": 27.0}, "PBEsol": {"100 T nm": 1.1, "1000 T nm": 25.0}, "LAK": {"100 T nm": 1.3, "1000 T nm": 27.0}, "HSE06": {"100 T nm": 0.95, "1000 T nm": 21.0}, "r²SCAN with spin–orbit coupling": {"100 T nm": 1.0, "1000 T nm": 26.0}}, "in_r²SCAN_at_100_T_nm": {"field along x": {"current along x": 0.95, "current along y": 2.1, "current along z": 2.0}, "field along y": {"current along x": 2.6, "current along y": 1.7, "current along z": 3.4}, "field along z": {"current along x": 2.1, "current along y": 3.0, "current along z": 1.3}}}, "Fermi_surface": {"r²SCAN": {"rho_lambda_1e-16_ohm_m2": {"xx": 26.2, "xz": -1.88, "yy": 53.7, "zx": -1.88, "zz": 31.5, "mean": 33.8}, "mean_speed_1e5_m_s": 3.12, "ballistic_conductance_1e15_S_m2": {"(001)": 0.234, "(100)": 0.255, "(010)": 0.16, "(110)": 0.174, "(101)": 0.242, "(011)": 0.176, "(111)": 0.194}}, "PBEsol": {"rho_lambda_1e-16_ohm_m2": {"xx": 25.4, "xz": -0.749, "yy": 46.8, "zx": -0.749, "zz": 28.5, "mean": 31.3}, "mean_speed_1e5_m_s": 3.11, "ballistic_conductance_1e15_S_m2": {"(001)": 0.256, "(100)": 0.266, "(010)": 0.182, "(110)": 0.193, "(101)": 0.257, "(011)": 0.198, "(111)": 0.213}}, "LAK": {"rho_lambda_1e-16_ohm_m2": {"xx": 27.1, "xz": -2.85, "yy": 57.8, "zx": -2.85, "zz": 36.1, "mean": 36.4}, "mean_speed_1e5_m_s": 3.11, "ballistic_conductance_1e15_S_m2": {"(001)": 0.209, "(100)": 0.243, "(010)": 0.147, "(110)": 0.162, "(101)": 0.221, "(011)": 0.162, "(111)": 0.18}}, "HSE06": {"rho_lambda_1e-16_ohm_m2": {"xx": 32.1, "xz": -2.29, "yy": 67.9, "zx": -2.29, "zz": 45.5, "mean": 44.1}, "mean_speed_1e5_m_s": 3.38, "ballistic_conductance_1e15_S_m2": {"(001)": 0.169, "(100)": 0.199, "(010)": 0.124, "(110)": 0.135, "(101)": 0.173, "(011)": 0.136, "(111)": 0.147}}, "r²SCAN with spin–orbit coupling": {"rho_lambda_1e-16_ohm_m2": {"xx": 27.0, "xz": -2.02, "yy": 55.4, "zx": -2.02, "zz": 33.3, "mean": 35.1}, "mean_speed_1e5_m_s": 3.03, "ballistic_conductance_1e15_S_m2": {"(001)": 0.223, "(100)": 0.247, "(010)": 0.155, "(110)": 0.168, "(101)": 0.23, "(011)": 0.17, "(111)": 0.187}}}, "at_0_K": {"Hall_coefficient_1e-10_m3_C": {"r²SCAN": {"equal_mean_free_paths": {"xx": 0.01, "xz": -9.45, "yy": 8.64, "zx": -7.82, "zz": 3.24, "mean": 3.96}, "equal_relaxation_times": {"xx": 2.92, "xz": -11.8, "yy": 7.13, "zx": -10.7, "zz": 11.5, "mean": 7.17}}, "HSE06": {"equal_mean_free_paths": {"xx": 5.32, "xz": -13.3, "yy": 13.7, "zx": -9.9, "zz": 14.2, "mean": 11.1}, "equal_relaxation_times": {"xx": 10.5, "xz": -12.4, "yy": 13.9, "zx": -9.52, "zz": 17.1, "mean": 13.8}}}, "largest_change_of_a_component_with_finer_meshes_and_sheets_in_r²SCAN": {"equal_mean_free_paths": {"1e-10_m3_C": 0.013, "percent_of_the_largest_component": 0.1}, "equal_relaxation_times": {"1e-10_m3_C": 0.02, "percent_of_the_largest_component": 0.2}}}, "copper_calculated_likewise": {"Hall_coefficient_at_295_K_1e-10_m3_C": {"with_the_phonons'_scattering": {"r²SCAN": -0.399, "PBEsol": -0.389, "RPBE": -0.477}, "equal_mean_free_paths": {"r²SCAN": -0.357, "PBEsol": -0.358, "LAK": -0.35, "HSE06": -0.375}, "equal_relaxation_times": {"r²SCAN": -0.452, "PBEsol": -0.453, "LAK": -0.444, "HSE06": -0.472}}, "transverse_magnetoresistance_at_100_T_nm_percent": {"r²SCAN": 0.027, "PBEsol": 0.027, "LAK": 0.027, "HSE06": 0.028}}, "structure_in_r²SCAN": {"conventional_cell": {"lengths_A": [13.3974, 3.2779, 9.6599], "angles_deg": [90.0, 124.72, 90.0]}, "primitive_vectors_A": [[6.6987, -1.6389, 0.0], [6.6987, 1.6389, 0.0], [-5.5014, 0.0, 7.9403]], "fractional_sites": [["Mo", 0.1495, 0.1495, 0.3661], ["Mo", 0.8505, 0.8505, 0.6339], ["Mo", 0.2517, 0.2517, 0.128], ["Mo", 0.7483, 0.7483, 0.872], ["As", 0.0868, 0.0868, 0.815], ["As", 0.9132, 0.9132, 0.185], ["As", 0.3715, 0.3715, 0.4535], ["As", 0.6285, 0.6285, 0.5465], ["As", 0.3953, 0.3953, 0.8708], ["As", 0.6047, 0.6047, 0.1292]]}, "notes_on_the_results": {"doubts": ["In HSE06 the program warned of a possible lower state, with a gap or unpaired spins, though true metals can get that warning too. None was searched for.", "For a field along at least one axis, the Hall coefficient's sign depends on the scattering.", "In r²SCAN its bands' parts of the mean Hall coefficient for equal paths nearly cancel, so unequal scattering could change even its sign.", "In r²SCAN its ρλ differs 2.1-fold between directions, so a polycrystal's Hall coefficient can lie far from this mean."]}, "run_times": ["r²SCAN relaxation of the crystal, with a search for lower electronic states, in our DFT code (10 atoms): 819 s on 32 vCPUs (Intel Xeon).", "r²SCAN Fermi sheets at 295 K, with their orbits in a magnetic field, in our DFT code (10 atoms): 318 s on 16 vCPUs (AMD EPYC).", "r²SCAN Fermi sheets at 0 K, with their orbits in a magnetic field, in our DFT code, 2 runs (10 atoms): 91 to 156 s each on 16 vCPUs (AMD EPYC 9755, Intel Xeon).", "PBEsol Fermi sheets at 295 K, with their orbits in a magnetic field, in our DFT code (10 atoms): 160 s on 16 vCPUs (Intel Xeon).", "LAK Fermi sheets at 295 K, with their orbits in a magnetic field, in our DFT code (10 atoms): 155 s on 16 vCPUs (AMD EPYC).", "HSE06 Fermi sheets at 295 K, with their orbits in a magnetic field, in our DFT code (10 atoms): 356 s on 16 vCPUs (AMD EPYC).", "HSE06 Fermi sheets at 0 K, with their orbits in a magnetic field, in our DFT code (10 atoms): 175 s on 16 vCPUs (Intel Xeon).", "r²SCAN with spin–orbit coupling Fermi sheets at 295 K, with their orbits in a magnetic field, in our DFT code (10 atoms): 739 s on 16 vCPUs (Intel Xeon)."]}